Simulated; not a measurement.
{"formula": "CmCoH4", "space_group": "Cmcm", "property": "band gap", "method": {"name": "HSE06, without phonons or spin–orbit coupling, but for the values that name the coupling", "program": "dft", "known_error": "We have no test on such magnets, and in our tests on four magnetic dioxides of actinides HSE06 missed the measured gap by 0.3 eV on average."}, "notes": ["Whether the gap is direct is judged in the zone of the magnetic cell, which is twice as large as the crystal's primitive cell and folds its bands.", "HSE06 can open a false gap in a magnetic chalcogenide, pnictide or intermetallic compound of V, Cr, Fe, Co or Ni that is really a metal, or make a real gap far too wide: in one of our tests three times the measured one.", "That is with the moments along c, and is only an estimate, since a magnet's band edges may be other states in the two methods.", "The remaining notes are on the crystal's structure and ground state.", "Nearly all the compounds of Cm from which the hull is built are copies of like elements' compounds, so a missing competing phase is likelier than usual.", "r²SCAN can choose the wrong magnetic order, or give one to a crystal that really has none."], "caution": "The crystal's structure or ground state is in some doubt; see the notes after the results.", "structure": {"cell": {"a": 3.661, "b": 11.773, "c": 4.834}, "sites": [["Cm", "4c", 0, 0.3673, 0.25], ["Co", "4c", 0, 0.0958, 0.25], ["H", "4a", 0, 0, 0], ["H", "4c", 0, 0.5906, 0.25], ["H", "8f", 0, 0.1932, 0.0046]], "relaxed_in": "r²SCAN", "starting_structure": "a guess, made by putting other elements into another crystal's structure, with its cell estimated from like compounds, by learned potentials and a fit to DFT's volumes"}, "values": {"band_gap_eV": 1.31, "gap_type": "indirect", "least_direct_gap_eV": 1.58, "band_gap_with_spin_orbit_eV": 1.3}, "ground_state": {"method": "r²SCAN", "program": "dft", "energy_above_hull_meV_per_atom": 0, "band_gap_eV": 0.44, "band_gap_with_spin_orbit_eV": 0.43, "magnetic_order": "antiferromagnetic"}, "notes_on_the_results": {"notes": ["The gap with spin–orbit coupling is HSE06's, less the 0.01 eV that the coupling takes from the gap in r²SCAN on this structure.", "The coupling changes the ground state's gap by at most a third, and on average narrows its direct gaps by under a third of the least one, so the bands are taken not to be inverted by it.", "The remaining notes are on the crystal's structure and ground state.", "In its magnetic order, a distortion strains the crystal by up to 0.2% and shifts atoms by up to 0.01 Å, which is averaged out in the structure that is given."]}, "run_times": {"this_property": ["HSE06 single point with band energies (24 atoms, 36 k-points, bands at 5 k-points, spin-polarised): 3.0 min on 16 vCPUs (AMD EPYC)."]}}